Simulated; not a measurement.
{"formula": "SrLaAgAu", "space_group": "Amm2", "property": "orbital make-up of the electronic states", "method": {"name": "r²SCAN, with Löwdin's projections of the states", "program": "our DFT code", "known_error": "In our tests on 61 crystals, our DFT code and VASP agreed within 0.05 eV on a centre and 1 point on a share nine times in ten, but another choice of orbitals often changes a share by 10 to 60% of itself, and typically moves a centre by 0.1 eV, or by 0.3 for an early metal's d and 0.7 for a metal's p."}, "notes": ["Our DFT code projects the states on free atoms' orbitals, made orthogonal by Löwdin's method, and our own script averages over energy, so counts and shares are approximate.", "A shell's centre is the mean energy of the middle 80% of its filled states, over all its element's atoms, and its marks are the means around their 10% and 90% points. Its count includes its share of the bonds, so a formally empty shell has one too.", "Energies are from the Fermi level, and states are counted down to −12 eV, or −17 for La 5d. A shell may have gaps between its marks, so its centre is a mean and needn't be a level. Weight in a distant band can pull a mark far out, and the centre too.", "Densities of states are of both spins, and are converged to about 5%, except beside narrow peaks and in dips. Those at the Fermi level are averaged over about 0.1 eV, so beside a steep edge they take in its tail.", "The rest of the states lies in shells that aren't named, such as most elements' outer s, or in no orbital, as between the atoms. Most metals' empty p shells aren't projected on, so their neighbours' counts and shares take in part of that weight.", "The empty d shell of Sr is projected on for the shares, and not for the counts.", "The d shells of Sr and La are wide enough to take in part of the neighbours' states, so their weight in the filled states and at the Fermi level can be too high.", "The f shell of La is empty in the free atom, so its count is mixed in from other states, and its weight in the filled states and at the Fermi level depends much on the projection.", "These states are calculated without spin–orbit coupling, which would split Au 5d."], "structure": {"cell": {"a": 4.824, "b": 4.131, "c": 11.652}, "sites": [["Sr", "2a", 0, 0, 0], ["La", "2b", 0.5, 0, 0.2731], ["Ag", "2b", 0.5, 0, 0.5629], ["Au", "2a", 0, 0, 0.7221]], "relaxed_in": "r²SCAN", "starting_structure": "a calculated one from the Alexandria database"}, "values": {"filled_shells": {"La 5d": {"electrons_per_atom": 2.3, "centre_eV": -1.87, "lower_mark_eV": -5.3, "upper_mark_eV": -0.2}, "La 4f": {"electrons_per_atom": 0.1, "centre_eV": -2.03, "lower_mark_eV": -5.3, "upper_mark_eV": -0.1}, "Ag 4d": {"electrons_per_atom": 9.8, "centre_eV": -5.18, "lower_mark_eV": -5.6, "upper_mark_eV": -4.5}, "Au 5d": {"electrons_per_atom": 9.7, "centre_eV": -4.83, "lower_mark_eV": -5.5, "upper_mark_eV": -4.3}}, "states_at_the_fermi_level_per_eV_per_atom": 0.74, "mean_states_per_eV_per_atom_in_ranges_from_the_fermi_level": {"−1.5 to 0 eV": 0.48, "−0.3 to 0 eV": 0.75, "0 to 0.3 eV": 0.81, "0 to 1.5 eV": 1.11}, "shares_at_the_fermi_level_percent": {"La 5d": 45, "Sr 4d": 20, "La 4f": 5, "Au 5d": 2, "Ag 4d": 1, "the rest": 27}, "states_at_the_fermi_level_per_eV_per_atom_of_its_element": {"Sr 4d": 0.61, "La 5d": 1.34, "La 4f": 0.14, "Ag 4d": 0.03, "Au 5d": 0.048}}, "ground_state": {"method": "r²SCAN", "program": "our DFT code", "energy_above_hull_meV_per_atom": 47, "magnetic_order": "none"}, "notes_on_the_results": {"notes": ["Within 1.5 eV of the Fermi level the density of states, per eV and atom and averaged over about 0.1 eV, is highest (2.18) at the upper end of that range. Within 1.5 eV of the Fermi level it is lowest (0.12) at the lower end of that range."]}, "run_times": {"this_property": ["Our DFT code, r²SCAN single point with density of states, 2 runs (4 atoms, 648 k-points, 4,046-point k-mesh for the density of states): 30 to 35 s each on 16 vCPUs (AMD EPYC).", "Of these, the runs added for the analysis of the shells (methods run: r²SCAN) used 8.0 vCPU-minutes.", "Of these, the runs added for the analysis of the Fermi level (methods run: r²SCAN) used 9.3 vCPU-minutes.", "A calculation may also rest on runs that weren't added for it."]}}